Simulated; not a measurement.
{"formula": "CaSnO3", "space_group": "Pnma", "property": "point defect", "of": {"defect": "Er on Ca's site"}, "method": {"name": "HSE06 supercell at one k-point, with the atoms held where r²SCAN left them after a search in PBEsol, and corrected for its size, with the 4f electrons of Er held in the core, as many as Er³⁺ has", "program": "VASP 6.6.1, with our DFT code for the band gap and the permittivities, and pydefect 0.10.1 for the correction", "known_error": "This sort of defect wasn't checked systematically, but donors' levels deeper than 0.1 eV were 0.3 eV from measured ones on average, and anion vacancies' 0.5 eV; any level at which the 4f shell of Er gains or loses an electron is missing, and so is any charge that needs one."}, "notes": ["Charges from +1 to −1 were calculated, in a supercell of 80 atoms whose images lie 11.0 Å apart. There, at one mean-value k-point, away from Γ, VASP relaxed eight defect structures with PBEsol, and then, with r²SCAN, the best at each charge that the defect held. A relaxation stops, often at its first step in the second functional, once it is predicted to gain under 4 meV more in the first or 8 meV in the second, and that gain is counted. One that runs out of steps may have up to 50 meV left. The size correction (after Kumagai and Oba) uses a static permittivity of 14 to 21 by axis.", "Only the nearest neighbours are listed, so longer bonds may be left out.", "The remaining notes are on the crystal's structure and ground state.", "The gap in r²SCAN is typically 20 to 30% too narrow, by our tests."], "caution": "Some of these results are doubtful; see the notes after them.", "structure": {"cell": {"a": 5.684, "b": 7.894, "c": 5.513}, "sites": [["Ca", "4c", 0.0533, 0.25, 0.4859], ["Sn", "4a", 0, 0, 0], ["O", "4c", 0.4614, 0.25, 0.6036], ["O", "8d", 0.2013, 0.5543, 0.6979]], "relaxed_in": "r²SCAN", "starting_structure": "a measured one from the Crystallography Open Database"}, "values": {"host_band_gap_eV": 4.19, "stable_charges": [1, 0], "further_charges_may_be_stable": true, "transition_levels": [{"charges": "+1/0", "above_valence_band_eV": 4.16, "below_conduction_band_eV": 0.02, "kind": "shallow donor"}]}, "ground_state": {"method": "r²SCAN", "program": "our DFT code", "energy_above_hull_meV_per_atom": 0, "magnetic_order": "none"}, "notes_on_the_results": {"notes": ["VASP then ran HSE06 on two of the defect's structures and on the perfect cell, with the atoms held. Those are the states that were stable in r²SCAN or might become so, and the hybrid hasn't tested any other charge. The valence-band top is the perfect cell's highest level, moved by r²SCAN's step from its k-point to the true top, and the gap of 4.2 eV is HSE06's by our DFT code. These values leave out spin–orbit coupling, which hardly changes the ground state's gap.", "As the Fermi level rises through the gap, the defect's charge goes from +1 to 0. (+1/0) is shallow: no deeper state of its electron was found, and a hydrogen-like model with a calculated band mass of 0.41 free-electron masses binds it by roughly 0.022 eV. No negative state was found to be stable in the gap.", "Counting from the valence-band top, the study from r²SCAN's energies, in the same gap, has (+1/0) shallow, about 0.022 eV from the conduction-band bottom by a hydrogen-like model.", "At a charge of +1, it has 8 O at 2.27 to 2.68 Å, where Ca had 8 O at 2.32 to 2.80 Å.", "In HSE06 some of the charge is in a band at a charge of 0, so that state is left out.", "The 4f electrons of Er are held in the core, so any band edge, level or trapping that they would bring is left out. At a charge of −1 the extra electrons spread widely from each of the search's usual starting structures that settled in PBEsol, whose conduction band lies too low. So four distorted starting structures were relaxed again at a k-point where that band lies 0.60 eV higher. None gave a settled structure with those electrons localised in the gap. A DX centre isn't ruled out.", "These further numbers aren't settled. A state at a charge of 0 isn't counted, since some of the charge is in a band. If it is counted, then by HSE06's own states, at +1 and 0, (+1/0) lies 0.42 eV inside the conduction band. The energy of so spread an electron depends on the cell. At its one k-point, the perfect crystal's lowest empty level lies 0.69 eV above the conduction-band bottom, and the electron gains up to 0.13 eV by exchange with itself.", "A shallow level's depth isn't the hybrid's own, since the model takes its mass and permittivity from the study in r²SCAN. HSE06 often makes so wide a gap too narrow, by a few tenths of an eV or, in the widest, by over 2 eV, so levels may lie further from one edge or both than is given, and one just inside the true gap may be missed."]}, "run_times": {"this_property": ["Our DFT code, r²SCAN single point (20 atoms, 36 k-points): 11 s on 4 vCPUs (AMD EPYC).", "Our DFT code, HSE06 single point with band energies (20 atoms, 24 k-points, bands at 3 k-points): 56 s on 16 vCPUs (AMD EPYC).", "Our DFT code, r²SCAN single point with band energies (20 atoms, 90 k-points, bands at 4 k-points): 15 s on 4 vCPUs (AMD EPYC).", "Our DFT code, r²SCAN DFPT Γ-point phonons, permittivity and Born charges with their ground state (20 atoms, 36 k-points, further k-points of its own for the field's response): 36 s on 16 vCPUs (AMD EPYC).", "pydefect, finite-size charge corrections, 11 runs: 2 to 3 s each on 4 vCPUs (AMD EPYC), summing to 23 s.", "Its runs, timed or not, include those on the perfect crystal, and the semilocal search for the defect's structures."]}}